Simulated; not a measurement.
{"formula": "Na2YMnO4", "space_group": "C2/c", "property": "magnetic ground state among collinear orders", "method": {"name": "r²SCAN+U (U = 1.7 eV on Mn)", "program": "dft", "known_error": "On oxides and halides with a U in our tests, it told rightly whether a magnet has a net moment or is an antiferromagnet in 158 of 184, missed measured ordered moments by 0.3 μB on average, and gave an order to 10 of 11 that really have none. Its competing phases and elements may have used any of our builds. Put on one zero, their energies agreed within 0.13 meV per atom in nine of ten, but about one magnetic run in fifty ended in another state."}, "notes": ["The moments are spins alone, and a site's is that within a sphere whose radius is about 0.4 of its atom's shortest bond.", "A label such as O2 counts that element's sites, in the structure's order.", "In our tests on oxides, the gap in r²SCAN with a U missed measured ones by 0.5 eV on average, and was about as often too wide as too narrow."], "caution": "Some of these results are doubtful; see the notes after them.", "values": {"magnetic_order": "antiferromagnetic", "kind_of_order_is_decided_in_this_method": true, "net_moment_μB_per_formula_unit": 0.0, "site_moments_μB": {"Mn": [3.37, -3.37], "O2": [0.05, -0.05]}, "list_of_orders": [{"order": "the ground state's order (spins opposed in all of the Mn–Mn pairs at 3.29 Å, none at 5.59 Å and all at 6.37 Å)", "energy_meV_per_magnetic_atom": -9.2}, {"order": "spins opposed in all of the Mn–Mn pairs at 3.29 Å, all at 5.59 Å and none at 6.37 Å", "energy_meV_per_magnetic_atom": -7.9}, {"order": "spins opposed in half of the Mn–Mn pairs at 3.29 Å, half at 5.59 Å and all at 6.37 Å", "energy_meV_per_magnetic_atom": -4.4}, {"order": "spins opposed in half of the Mn–Mn pairs at 3.29 Å, half at 5.59 Å and none at 6.37 Å", "energy_meV_per_magnetic_atom": -3.3}, {"order": "parallel spins", "energy_meV_per_magnetic_atom": 0}]}, "structure": {"cell": {"a": 9.07, "b": 8.944, "c": 6.571, "beta": 132.38}, "sites": [["Na", "4a", 0, 0, 0], ["Na", "4c", 0.25, 0.25, 0], ["Y", "4d", 0.25, 0.25, 0.5], ["Mn", "4b", 0, 0.5, 0], ["O", "8f", 0.011, 0.2774, 0.0308], ["O", "8f", 0.2232, 0.4964, 0.5174]], "relaxed_in": "r²SCAN+U (U = 1.7 eV on Mn)", "starting_structure": "a calculated one from the Alexandria database"}, "ground_state": {"method": "r²SCAN+U", "program": "dft", "energy_above_hull_meV_per_atom": 70}, "notes_on_the_results": {"notes": ["By their coarse meshes of k-points, the list's energies can be several meV off.", "Spins are opposed in all of the Mn–Mn pairs at 3.29 Å. The spins form alternating (1 0 −1) layers, 3.3 Å apart.", "This is the lowest state found from six collinear starts. The list's distances and energies, per Mn, are from rougher runs with fewer k-points, on the structure relaxed from parallel spins. With the two compared states relaxed and with the full k-points, this state lies 9.3 meV per Mn below parallel spins. The list leaves out further states, from +0.3 up.", "The electrons with a U may settle in several states, and this is the lowest that a search found in this cell."]}}